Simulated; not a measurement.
{"formula": "MoNi2Si2", "space_group": "P4/mbm", "property": "relaxed structure and formation energy", "method": {"name": "r²SCAN", "program": "dft", "known_error": "On alloys and other crystals with few anions or none in our tests, it missed measured formation enthalpies by 0.05 eV per atom and volumes by 1.5% on average. Its competing phases and elements may have used any of our builds. Put on one zero, their energies agreed within 0.13 meV per atom in nine of ten, but about one magnetic run in fifty ended in another state."}, "notes": ["A learned potential took the relaxation's first steps, and DFT finished it. No distortion of lower symmetry was looked for, except any that an order of spins or orbitals brings, so the crystal may be unstable against one.", "The hull is built from a list of measured and predicted phases of these elements, in the same method. Most of those were relaxed by a learned potential and then loosely by DFT, which in a few left the potential's cell as it was.", "In our tests the cohesive energies of 22 transition metals missed by 0.4 eV per atom on average, and a compound carries its elements' errors in proportion.", "The states at the Fermi level are averaged over about 0.1 eV.", "The formation energy is relative to bcc Mo, ferromagnetic fcc Ni and diamond Si.", "Our list of phases has no other structure of this formula, so none was compared."], "structure": {"cell": {"a": 6.733, "c": 2.611}, "sites": [["Mo", "2a", 0, 0, 0], ["Ni", "4h", 0.1432, 0.6432, 0.5], ["Si", "4g", 0.3505, 0.8505, 0]], "relaxed_in": "r²SCAN", "before_relaxation": {"source": "a calculated one from the Alexandria database", "space_group": "P4/mbm", "cell": {"a": 6.791, "c": 2.642}, "sites": [["Mo", "2a", 0, 0, 0], ["Ni", "4h", 0.1432, 0.6432, 0.5], ["Si", "4g", 0.3501, 0.8501, 0]]}}, "values": {"formation_energy_eV_per_atom": -0.424, "energy_above_hull_meV_per_atom": 86, "cohesive_energy_eV_per_atom": 5.28, "band_gap_eV": 0.0, "states_at_fermi_level_per_eV_per_atom": 0.13, "unenhanced_sommerfeld_coefficient_mJ_per_K2_per_mol_of_atoms": 0.3, "density_g_per_cm3": 7.56, "volume_Å3_per_atom": 11.84, "magnetic_order": "none", "dimensions_of_bonding": 3, "is_polar": false, "nearest_neighbours_Å": {"Ni–Si": 2.36, "Mo–Si": 2.57}, "neighbours": {"Mo": "4 Si at 2.57 Å, 2 Mo at 2.61 Å and 8 Ni at 2.90 Å", "Ni": "6 Si (4 at 2.36 and 2 at 2.37 Å), 3 Ni (2 at 2.61 and 1 at 2.73 Å) and 4 Mo at 2.90 Å", "Si": "6 Ni (4 at 2.36 and 2 at 2.37 Å), 2 Mo at 2.57 Å and 2 Si at 2.61 Å"}, "lowest_mixture_of_other_formulas": [{"formula": "Ni2Si", "space_group": "Pnma", "share_of_atoms": 0.4, "formation_energy_eV_per_atom": -0.529, "structure_is_from": "the Materials Project"}, {"formula": "MoNiSi", "space_group": "Cmcm", "share_of_atoms": 0.4, "formation_energy_eV_per_atom": -0.512, "structure_is_from": "our own calculations"}, {"formula": "MoSi2", "space_group": "I4/mmm", "share_of_atoms": 0.2, "formation_energy_eV_per_atom": -0.471, "structure_is_from": "the Materials Project"}], "energy_above_that_mixture_meV_per_atom": 86}, "notes_on_the_results": {"notes": ["No lower state came from starting with parallel spins.", "Its electrons could fill whole bands, but these overlap the next by at least 1.06 eV."]}, "run_times": {"relaxation_and_ground_state": ["The learned potential PET-OMat, first guess at the structure, which DFT may not use (10 atoms): 12 s on 4 vCPUs (AMD EPYC).", "r²SCAN single point, 5 runs (10 atoms): from 4 s (256 k-points, light settings) to 12 s (256 k-points, spin-polarised, light settings) on 4 vCPUs, summing to 41 s.", "r²SCAN relaxation (10 atoms, 350 k-points, 6 steps): 14 s on 4 vCPUs (Intel Xeon).", "r²SCAN relaxation (10 atoms, 720 k-points, 4 steps): 6 s on 16 vCPUs (AMD EPYC).", "r²SCAN single point with band energies (10 atoms, 352 k-points, bands at 198 k-points): 9 s on 16 vCPUs (Intel Xeon).", "Together these used 8.5 vCPU-minutes."]}}